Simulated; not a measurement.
{"formula": "Cs2RbPdF6", "space_group": "I4/mmm", "property": "refractive index and optical absorption", "method": {"name": "r²SCAN by independent particles, moved to HSE06's gap, without excitons, local fields, phonons or spin–orbit coupling", "program": "dft", "known_error": "We have no test on magnets, and in our tests on 54 other crystals with direct gaps over 1.2 eV, it missed the refractive index measured below the gap by 3% on average."}, "notes": ["The onsets share the error of HSE06's gap. In our one test on a magnet of a 4d or 5d metal HSE06's gap was about 2 eV wider than the measured one, and in 44 magnetic insulators of 3d metals it missed by 0.7 eV on average.", "The remaining notes are on the crystal's structure and ground state.", "r²SCAN can choose the wrong magnetic order, or give one to a crystal that really has none."], "caution": "Some of these results are doubtful; see the notes after them.", "values": {"refractive_index_at_long_wavelengths": 1.57, "electronic_permittivity": 2.47, "refractive_index_at_589_nm": 1.59, "birefringence_at_long_wavelengths": 0.013, "birefringence_at_589_nm": 0.006, "abbe_number": 35, "onset_of_direct_absorption_at_1_per_μm_eV": 3.45, "onset_above_band_gap_eV": 0.52, "onset_of_direct_absorption_at_10_per_μm_eV": 3.49, "direct_absorption_at_589_nm_per_μm": 0, "efficiency_of_an_ideal_solar_cell_0.5_μm_thick_by_direct_absorption_percent": 0.7}, "structure": {"cell": {"a": 6.497, "c": 9.636}, "sites": [["Cs", "4d", 0, 0.5, 0.25], ["Rb", "2a", 0, 0, 0], ["Pd", "2b", 0, 0, 0.5], ["F", "4e", 0, 0, 0.2737], ["F", "8h", 0.2864, 0.2864, 0]], "relaxed_in": "r²SCAN", "starting_structure": "a calculated one from the Materials Project"}, "ground_state": {"method": "r²SCAN", "program": "dft", "energy_above_hull_meV_per_atom": 3, "magnetic_order": "antiferromagnetic"}, "notes_on_the_results": {"notes": ["Every transition is moved up by 1.77 eV, which makes the least direct gap 2.93 eV, as in HSE06. That is also its band gap.", "The transition across r²SCAN's least direct gap is forbidden or nearly so: its Kane energy 2|p|²/m is under 0.01 eV. No transition at that point up to 3.0 eV higher has a mean Kane energy of 1 eV.", "Direct absorption that is under 1 per μm, but can still matter in a thick piece, begins at the least direct gap of 2.93 eV.", "The polarisations' onsets lie close together: their spread, from where one reaches 1 per μm to where all do, is 0.02 eV.", "Up to 10 eV, the mean ε₂, smoothed by 0.1 eV, has 5 peaks, of which the lowest in energy and the most prominent are 0.39 at 3.5 eV, 3.3 at 6.2 eV, 2.7 at 7.3 eV and 2.9 at 7.9 eV.", "Sunlight (AM1.5G) offers 2.3 mA/cm² above the band gap of 2.93 eV, of which a film 500 nm thick on a mirror, with no reflection at its front, absorbs 0.3. With only the radiative loss of a perfect absorber with that gap, a film's efficiency would be 0.7%. That is as uncertain as the absorption near the edge.", "The shift exceeds the gap that it corrects, so the strength of the absorption near the edge is uncertain. Where that absorption is strong, the index is uncertain too, even at long wavelengths. In a magnet one shift for all transitions is crude, and those within an ion's own shell, which colour many such crystals, are missing.", "The order of its spins splits polarisations that the given structure makes alike, so the spread of the onsets is unsure, and the birefringence may owe something to that order.", "The remaining notes are on the crystal's structure and ground state.", "Learned potentials relaxed some other structures of this formula and put them higher, and DFT didn't calculate them, so one may still be lower.", "Without a U, the gap in r²SCAN of a compound with moments on an open d shell can be several times too narrow."]}, "run_times": {"this_property": ["HSE06 single point with band energies (20 atoms, 24 k-points, bands at 6 k-points, spin-polarised): 1.7 min on 16 vCPUs (Intel Xeon).", "r²SCAN single point with independent-particle optics (20 atoms, 108 k-points, 175 bands, k·p interpolation between the k-points, spin-polarised): 95 s on 16 vCPUs (Intel Xeon).", "r²SCAN single point with independent-particle optics (20 atoms, 108 k-points, 1 k-point for the optics, 39 empty bands, spin-polarised): 38 s on 16 vCPUs (Intel Xeon).", "Together these used 63 vCPU-minutes."]}}